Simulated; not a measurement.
{"subject": "A step of wet etching: the Si–Ge bond of SiH₂(GeH₃)–GeH₃, attacked in water by F⁻, with 1 further water molecule", "context": "The cluster is a free molecule that stands for one site of SiGe, with no lattice to hold it. The etchant is met in ammonium fluoride and buffered HF. Clusters and etchants are crossed systematically, so this needn't be a workable etch, and one step's rate isn't a film's etch rate.", "cluster_smiles": "[GeH3][SiH2:1][GeH3:2]", "etchant_smiles": "[F-:3]", "numbered_atoms": "1 is the centre, 2 leaves it, and 3 or an atom like it attacks. Protons on N, O, S and halogens are free to move, so the names are of the starting forms.", "total_charge": -1, "method": {"search": "A learned potential (OrbMol-v2), with a correction for the solvent that we fitted to DFT, searched at random for the complexes, intermediates and saddles, with protons passing directly or by way of the other molecules. It kept only paths on which the named etchant breaks the named bond, though a water may bind the centre too, and which leave the cluster's other bonds whole. So an attack by another of the molecules, on another bond or on a capping group may be faster. Most of that search ran on a quicker network that we taught to copy the potential, which then refined the lowest. All structures are closed shells, so no path by way of radicals, or of the solid's own electrons and holes, was searched.", "structures_and_vibrations": "B3LYP-D4 in PySCF, in a C-PCM continuum of water with SMD's radii (but at least 2 Å for metals), then converged the lowest candidates, followed each saddle downhill to both its ends by relaxations in short steps, and gave the vibrations, by differences of its forces. Its basis is def2-SVP on H to F, and def2-TZVP on heavier atoms without the main groups' f functions, with diffuse functions on N, chalcogens and halogens. Every structure, vibration and energy here is from DFT or beyond. ", "energies": "Final energies are single points by PySCF, in the def2-TZVPD basis with density fitting, in SMD's continuum of water at 25 °C, with SMD18's radii for Br and I and at least 2 Å for each metal. Elements past Kr have def2's scalar-relativistic core potentials, and there is no other relativity, no spin–orbit coupling and no counterpoise correction. The second continuum is C-PCM, with 1.2 times the van der Waals radii (1.32 Å for H, and at least 2.4 Å for metals) and no surface tensions. The values in a vacuum are on the same structures. There most ions with two or more negative charges don't bind their last electrons, which only the basis holds in. CCSD(T) is a composite estimate of its basis limit in a vacuum, with ωB97M-V's solvation energy added: Hartree–Fock in quadruple zeta, MP2's correlation extrapolated from triple and quadruple zeta (both by PySCF), and Psi4's DLPNO-CCSD(T) less its local MP2 in triple zeta, with its normal cut-offs, but for a tight one on pairs and looser ones on triples. The bases are jun-cc-pV(n+d)Z for H, B to F and Al to Cl, cc-pwCVnZ for the d block, and aug-cc-pwCVnZ less its highest diffuse shell for the heavier p block, with core potentials from Cu on. The d block's outer cores and the heavier p block's d shells are correlated, and other cores are frozen. On 14 small reactions of ours, the local approximation was 0.014 eV (0.6% of their mean size) from canonical CCSD(T) on average, and at most 0.04 eV (3%), and bound every complex a little too weakly.", "charges_and_bond_orders": "Charges, Wiberg's bond orders (both in intrinsic atomic orbitals) and frontier levels are ωB97M-V's in SMD. Atoms are numbered by their lines in that point's own structure, and angles are in degrees.", "free_energies": "A free energy adds to each method's energy the zero-point and thermal terms of a rigid rotor and harmonic oscillator, with Grimme's free-rotor entropy for soft modes, at 1 mol/L. Each state is the lowest arrangement that was found for it, with no symmetry number or entropy of conformers, so values are for one bond. Changes of conformer and of hydrogen bonds, the moves of protons away from an intermediate's centre or within the reactants' and products' complexes, and a metal's uptake of water are all taken to be fast.", "barriers_and_rates": "The barrier is the largest rise in free energy along the path, from the separate reactants, their complex, or any intermediate that is reached before that rise's top. B3LYP-D4, with estimated thermal terms, judges which minima off the path are so reached. But where such a minimum seemed deep enough to raise the barrier, and its way in lay within about 30 kJ/mol of that top, ωB97M-V at 25 °C settles it for all methods. Every method's barrier is along the path that is lowest by ωB97M-V, which needn't be its own lowest. Rates are Eyring's, with no tunnelling or recrossing. The continuum is that of pure water at 25 °C at every temperature, which is a rough stand-in for a hot or concentrated bath, and its own entropy is counted in the energy. Bringing molecules together costs a gas's entropy here, so a barrier from the separate reactants probably grows too fast with temperature, by roughly 15 kJ/mol in 100 K, and these rates give no reliable activation energy."}, "known_errors": "These calculations missed their check against measurements, in every method. On 31 measured rates of molecules in water, ωB97M-V's barriers are 13 kJ/mol (17%) off on average, which is over a hundredfold in rate. It orders 49 of 53 clearly different pairs of molecules' rates rightly, but its differences are about as far off as the measured ones are large. Against 19 etch rates of Si, Ge and their compounds, each taken as one site's barrier, it's 27 kJ/mol (30%) off, and orders only 16 of 21 clear pairs rightly, so it doesn't predict selectivities. Its 22 activation energies are 30 kJ/mol (51%) too low on average. No molecule tested an oxidation, fluoride's attack on Si, or any bond of Si or Ge but Si–O, and nothing tested HfO₂, ZrO₂, a low-k film or any III–V compound but AlN. For bonds of Ge, ωB97M-V rightly makes SiGe slower than Si in TMAH, but with a barrier 40 kJ/mol (46%) too high. That of Ge in H₂O₂ is 57 (83%) too high, which wrongly makes it slower than Si there, though it really etches far faster. The continuum alone hydrates a small ion too weakly, so with few waters the separate reactants lie too high, by tens of kJ/mol where there are none, and the levels above them are too low. The barrier can still be much higher, with so little water to carry a proton or hydrate the group that leaves. In our own tests, three new searches in place of the one, with an earlier and less thorough way of following them up, moved 102 barriers by 4 kJ/mol (6%) on average, 13 of them by over 10, and by at most 26. Converging and vibrating the structures again in a triple-zeta basis on every atom moved 21 smaller cases' barriers by 1.2 kJ/mol (1.4%) on average, and by at most 4. The forces leave out the grid's response. Adding it, on a finer grid, moved 34 structures' free energies by 0.3 kJ/mol on average (0.4% of a typical barrier), and by at most 3.", "separate_reactants": {"about": "The zero of every level is the cluster alone at 1 mol/L, and the etchant together with its waters at 1 mol/L, each in the continuum.", "cluster": {"centre": "Si2", "centre's_charge": 0.28, "centre's_neighbours": [{"atoms": "Si2–Ge3", "group": "GeH₃, which leaves", "length_ang": 2.39, "bond_order": 1.0, "charge": 0.23}, {"atoms": "Si2–Ge1", "group": "GeH₃", "length_ang": 2.391, "bond_order": 1.0, "charge": 0.23, "angle_from_the_leaving_atom": 111}, {"atoms": "Si2–H7", "group": "H", "length_ang": 1.488, "bond_order": 0.96, "charge": -0.12, "angle_from_the_leaving_atom": 110}, {"atoms": "Si2–H8", "group": "H", "length_ang": 1.488, "bond_order": 0.96, "charge": -0.12, "angle_from_the_leaving_atom": 109}], "highest_filled_eV": -9.557, "lowest_empty_eV": 1.316}, "etchant_with_its_waters": {"molecules": "F⁻ + H₂O", "highest_filled_eV": -10.599}}, "mechanism": "associative: the centre takes a new group, and the bond breaks afterwards", "lowest_path_found": [{"point": "the reactants' complex", "molecules": "Ge₂SiH₈ + F⁻ + H₂O", "free_energy_at_25_C_kJ_per_mol": {"ωB97M-V": 27.8, "PBE0-D3(BJ)": 28.5, "r²SCAN-D4": 26.8, "LC-ωPBE-D3(BJ)": 28.7, "CCSD(T)": 29.7, "ωB97M-V in C-PCM": 31.8}, "energy_without_thermal_terms_by_ωB97M-V_kJ_per_mol": -11.5, "centre": "Si2", "centre's_charge": 0.28, "centre's_neighbours": [{"atoms": "Si2–Ge3", "group": "GeH₃, which leaves", "length_ang": 2.389, "bond_order": 1.0, "charge": 0.23}, {"atoms": "Si2–Ge1", "group": "GeH₃", "length_ang": 2.39, "bond_order": 1.0, "charge": 0.23, "angle_from_the_leaving_atom": 110}, {"atoms": "Si2–H9", "group": "H", "length_ang": 1.486, "bond_order": 0.96, "charge": -0.12, "angle_from_the_leaving_atom": 110}, {"atoms": "Si2–H10", "group": "H", "length_ang": 1.489, "bond_order": 0.96, "charge": -0.12, "angle_from_the_leaving_atom": 109}]}, {"point": "saddle 1", "what": "Between the two ends of its descents, Si2–F4 forms.", "unstable_mode_per_cm": "90i", "that_mode_mostly_changes": ["Si2–F4"], "free_energy_at_25_C_kJ_per_mol": {"ωB97M-V": 29.1, "PBE0-D3(BJ)": 33.9, "r²SCAN-D4": 27.9, "LC-ωPBE-D3(BJ)": 36.7, "CCSD(T)": 33.2, "ωB97M-V in C-PCM": 27.1}, "energy_without_thermal_terms_by_ωB97M-V_kJ_per_mol": -13.4, "centre": "Si2", "centre's_charge": 0.41, "centre's_neighbours": [{"atoms": "Si2–Ge3", "group": "GeH₃, which leaves", "length_ang": 2.382, "bond_order": 0.99, "charge": 0.23}, {"atoms": "Si2–Ge1", "group": "GeH₃", "length_ang": 2.426, "bond_order": 0.92, "charge": 0.13, "angle_from_the_leaving_atom": 103}, {"atoms": "Si2–F4", "group": "F", "length_ang": 2.399, "bond_order": 0.11, "charge": -0.76, "hydrogen_bonds_accepted": 1, "angle_from_the_leaving_atom": 77}, {"atoms": "Si2–H9", "group": "H", "length_ang": 1.482, "bond_order": 0.95, "charge": -0.13, "angle_from_the_leaving_atom": 116}, {"atoms": "Si2–H10", "group": "H", "length_ang": 1.482, "bond_order": 0.95, "charge": -0.13, "angle_from_the_leaving_atom": 116}]}, {"point": "intermediate 1", "what": "an adduct", "molecules": "Ge₂SiH₈F⁻ + H₂O", "free_energy_at_25_C_kJ_per_mol": {"ωB97M-V": 4.2, "PBE0-D3(BJ)": 9.0, "r²SCAN-D4": 2.4, "LC-ωPBE-D3(BJ)": 19.3, "CCSD(T)": 4.1, "ωB97M-V in C-PCM": -1.5}, "energy_without_thermal_terms_by_ωB97M-V_kJ_per_mol": -35.4, "centre": "Si2", "centre's_charge": 0.63, "centre's_neighbours": [{"atoms": "Si2–Ge3", "group": "GeH₃, which leaves", "length_ang": 2.395, "bond_order": 0.95, "charge": 0.16}, {"atoms": "Si2–Ge1", "group": "GeH₃", "length_ang": 2.559, "bond_order": 0.74, "charge": -0.02, "angle_from_the_leaving_atom": 91}, {"atoms": "Si2–F4", "group": "F", "length_ang": 1.825, "bond_order": 0.33, "charge": -0.67, "hydrogen_bonds_accepted": 1, "angle_from_the_leaving_atom": 92}, {"atoms": "Si2–H9", "group": "H", "length_ang": 1.49, "bond_order": 0.9, "charge": -0.18, "angle_from_the_leaving_atom": 120}, {"atoms": "Si2–H10", "group": "H", "length_ang": 1.489, "bond_order": 0.9, "charge": -0.17, "angle_from_the_leaving_atom": 120}]}, {"point": "held point 1", "what": "No lower saddle was found for this part, in which Si2–Ge3 breaks. In its place this is the structure relaxed with Si2–Ge3 held apart, from which DFT falls to the bonded side when it's let go.", "force_left_on_that_bond_eV_per_ang": 0.13, "free_energy_at_25_C_kJ_per_mol": {"ωB97M-V": 22.5, "PBE0-D3(BJ)": 35.7, "r²SCAN-D4": 27.6, "LC-ωPBE-D3(BJ)": 50.3, "CCSD(T)": 24.8, "ωB97M-V in C-PCM": 19.3}, "energy_without_thermal_terms_by_ωB97M-V_kJ_per_mol": -8.0, "centre": "Si2", "centre's_charge": 0.93, "centre's_neighbours": [{"atoms": "Si2–Ge3", "group": "GeH₃, which leaves", "length_ang": 3.906, "bond_order": 0.06, "charge": -0.41}, {"atoms": "Si2–Ge1", "group": "GeH₃", "length_ang": 2.392, "bond_order": 0.97, "charge": 0.19, "angle_from_the_leaving_atom": 72}, {"atoms": "Si2–F4", "group": "F", "length_ang": 1.648, "bond_order": 0.59, "charge": -0.6, "hydrogen_bonds_accepted": 0, "angle_from_the_leaving_atom": 171}, {"atoms": "Si2–H9", "group": "H", "length_ang": 1.48, "bond_order": 0.92, "charge": -0.16, "angle_from_the_leaving_atom": 68}, {"atoms": "Si2–H10", "group": "H", "length_ang": 1.481, "bond_order": 0.92, "charge": -0.16, "angle_from_the_leaving_atom": 83}]}, {"point": "intermediate 2", "what": "an intermediate with the bond broken and a new group on the centre", "molecules": "GeSiH₅F + GeH₃⁻ + H₂O", "free_energy_at_25_C_kJ_per_mol": {"ωB97M-V": 22.2, "PBE0-D3(BJ)": 31.5, "r²SCAN-D4": 24.7, "LC-ωPBE-D3(BJ)": 50.8, "CCSD(T)": 22.8, "ωB97M-V in C-PCM": 21.9}, "energy_without_thermal_terms_by_ωB97M-V_kJ_per_mol": -11.3, "centre": "Si2", "centre's_charge": 0.89, "centre's_neighbours": [{"atoms": "Si2–Ge3", "group": "GeH₃, which leaves", "length_ang": 3.798, "bond_order": 0.07, "charge": -0.33}, {"atoms": "Si2–Ge1", "group": "GeH₃", "length_ang": 2.388, "bond_order": 0.97, "charge": 0.2, "angle_from_the_leaving_atom": 78}, {"atoms": "Si2–F4", "group": "F", "length_ang": 1.668, "bond_order": 0.54, "charge": -0.62, "hydrogen_bonds_accepted": 0, "angle_from_the_leaving_atom": 177}, {"atoms": "Si2–H9", "group": "H", "length_ang": 1.479, "bond_order": 0.92, "charge": -0.16, "angle_from_the_leaving_atom": 77}, {"atoms": "Si2–H10", "group": "H", "length_ang": 1.479, "bond_order": 0.92, "charge": -0.16, "angle_from_the_leaving_atom": 76}], "imaginary_modes_counted_as_real_per_cm": ["46i"]}, {"point": "held point 2", "what": "No lower saddle was found for this part, in which Si2–O5 forms. In its place this is the structure relaxed with Si2–O5 held apart, from which DFT falls to the bonded side when it's let go.", "force_left_on_that_bond_eV_per_ang": 0.05, "free_energy_at_25_C_kJ_per_mol": {"ωB97M-V": 29.6, "PBE0-D3(BJ)": 44.1, "r²SCAN-D4": 34.8, "LC-ωPBE-D3(BJ)": 58.1, "CCSD(T)": 31.3, "ωB97M-V in C-PCM": 27.0}, "energy_without_thermal_terms_by_ωB97M-V_kJ_per_mol": -6.2, "centre": "Si2", "centre's_charge": 0.94, "centre's_neighbours": [{"atoms": "Si2–Ge3", "group": "GeH₃, which leaves", "length_ang": 4.39, "bond_order": 0, "charge": -0.42}, {"atoms": "Si2–Ge1", "group": "GeH₃", "length_ang": 2.39, "bond_order": 0.97, "charge": 0.19, "angle_from_the_leaving_atom": 66}, {"atoms": "Si2–F4", "group": "F", "length_ang": 1.646, "bond_order": 0.59, "charge": -0.6, "hydrogen_bonds_accepted": 0, "angle_from_the_leaving_atom": 133}, {"atoms": "Si2–O5", "group": "OH₂", "length_ang": 3.368, "bond_order": 0.03, "charge": -0.83, "hydrogen_bonds_accepted": 0, "angle_from_the_leaving_atom": 50}, {"atoms": "Si2–H9", "group": "H", "length_ang": 1.479, "bond_order": 0.92, "charge": -0.16, "angle_from_the_leaving_atom": 51}, {"atoms": "Si2–H10", "group": "H", "length_ang": 1.482, "bond_order": 0.92, "charge": -0.16, "angle_from_the_leaving_atom": 121}]}, {"point": "intermediate 3", "what": "an intermediate with the bond broken and a new group on the centre", "molecules": "GeSiH₇OF + GeH₃⁻", "free_energy_at_25_C_kJ_per_mol": {"ωB97M-V": 24.7, "PBE0-D3(BJ)": 40.0, "r²SCAN-D4": 29.4, "LC-ωPBE-D3(BJ)": 54.2, "CCSD(T)": 29.5, "ωB97M-V in C-PCM": 16.8}, "energy_without_thermal_terms_by_ωB97M-V_kJ_per_mol": -13.5, "centre": "Si2", "centre's_charge": 0.93, "centre's_neighbours": [{"atoms": "Si2–Ge3", "group": "GeH₃, which leaves", "length_ang": 4.662, "bond_order": 0, "charge": -0.41}, {"atoms": "Si2–Ge1", "group": "GeH₃", "length_ang": 2.388, "bond_order": 0.97, "charge": 0.18, "angle_from_the_leaving_atom": 67}, {"atoms": "Si2–F4", "group": "F", "length_ang": 1.68, "bond_order": 0.52, "charge": -0.64, "hydrogen_bonds_accepted": 0, "angle_from_the_leaving_atom": 138}, {"atoms": "Si2–O5", "group": "OH₂", "length_ang": 2.4, "bond_order": 0.18, "charge": -0.75, "hydrogen_bonds_accepted": 0, "angle_from_the_leaving_atom": 43}, {"atoms": "Si2–H9", "group": "H", "length_ang": 1.476, "bond_order": 0.92, "charge": -0.17, "angle_from_the_leaving_atom": 58}, {"atoms": "Si2–H10", "group": "H", "length_ang": 1.477, "bond_order": 0.92, "charge": -0.17, "angle_from_the_leaving_atom": 121}]}, {"point": "saddle 2", "what": "Between the two ends of its descents, H14 moves from O5 to Ge3.", "unstable_mode_per_cm": "1329i", "that_mode_mostly_changes": ["O5–H14", "Ge3–H14"], "free_energy_at_25_C_kJ_per_mol": {"ωB97M-V": 39.8, "PBE0-D3(BJ)": 48.7, "r²SCAN-D4": 31.9, "LC-ωPBE-D3(BJ)": 59.3, "CCSD(T)": 47.8, "ωB97M-V in C-PCM": 28.2}, "energy_without_thermal_terms_by_ωB97M-V_kJ_per_mol": 7.3, "centre": "Si2", "centre's_charge": 0.96, "centre's_neighbours": [{"atoms": "Si2–Ge3", "group": "GeH₃, which leaves", "length_ang": 4.302, "bond_order": 0, "charge": -0.12}, {"atoms": "Si2–Ge1", "group": "GeH₃", "length_ang": 2.401, "bond_order": 0.94, "charge": 0.14, "angle_from_the_leaving_atom": 70}, {"atoms": "Si2–F4", "group": "F", "length_ang": 1.752, "bond_order": 0.43, "charge": -0.69, "hydrogen_bonds_accepted": 0, "angle_from_the_leaving_atom": 140}, {"atoms": "Si2–O5", "group": "OH₂", "length_ang": 1.946, "bond_order": 0.4, "charge": -0.81, "hydrogen_bonds_accepted": 0, "angle_from_the_leaving_atom": 41}, {"atoms": "Si2–H9", "group": "H", "length_ang": 1.484, "bond_order": 0.9, "charge": -0.2, "angle_from_the_leaving_atom": 68}, {"atoms": "Si2–H10", "group": "H", "length_ang": 1.485, "bond_order": 0.9, "charge": -0.19, "angle_from_the_leaving_atom": 128}], "other_changing_bonds": [{"atoms": "Ge3–H14", "length_ang": 1.846, "bond_order": 0.56}, {"atoms": "O5–H14", "length_ang": 1.258, "bond_order": 0.38}]}, {"point": "the products' complex", "molecules": "GeSiH₆OF⁻ + GeH₄", "free_energy_at_25_C_kJ_per_mol": {"ωB97M-V": -60.4, "PBE0-D3(BJ)": -38.1, "r²SCAN-D4": -56.1, "LC-ωPBE-D3(BJ)": -38.2, "CCSD(T)": -57.4, "ωB97M-V in C-PCM": -67.9}, "energy_without_thermal_terms_by_ωB97M-V_kJ_per_mol": -93.0, "centre": "Si2", "centre's_charge": 1.16, "centre's_neighbours": [{"atoms": "Si2–Ge3", "group": "GeH₄, which leaves", "length_ang": 4.151, "bond_order": 0, "charge": 0.38}, {"atoms": "Si2–Ge1", "group": "GeH₃", "length_ang": 2.609, "bond_order": 0.67, "charge": -0.09}, {"atoms": "Si2–F4", "group": "F", "length_ang": 1.733, "bond_order": 0.43, "charge": -0.68, "hydrogen_bonds_accepted": 0}, {"atoms": "Si2–O5", "group": "OH", "length_ang": 1.693, "bond_order": 0.69, "charge": -0.92, "hydrogen_bonds_accepted": 0}, {"atoms": "Si2–H9", "group": "H", "length_ang": 1.491, "bond_order": 0.85, "charge": -0.22}, {"atoms": "Si2–H10", "group": "H", "length_ang": 1.489, "bond_order": 0.84, "charge": -0.23}]}], "barrier": {"at_25_C_kJ_per_mol": {"ωB97M-V": 39.8, "PBE0-D3(BJ)": 48.7, "r²SCAN-D4": 34.8, "LC-ωPBE-D3(BJ)": 59.3, "CCSD(T)": 47.8, "ωB97M-V in C-PCM": 31.8}, "range_over_the_methods_kJ_per_mol": 27.5, "that_range_as_percent_of_ωB97M-V's_barrier": 69, "by_ωB97M-V_it_runs": "from the separate reactants to saddle 2", "its_parts_by_ωB97M-V_kJ_per_mol": {"energy_in_a_vacuum": -132.5, "the_continuum": 139.8, "zero_point_energy": -7.5, "thermal_enthalpy": 0.8, "minus_T_times_entropy": 39.2}, "the_same_rise_by_the_structures'_B3LYP-D4_kJ_per_mol": 63.0}, "rates": [{"celsius": 25, "barrier_by_ωB97M-V_kJ_per_mol": 39.8, "log10_of_the_rate_per_second_with_1_mol_per_L_of_etchant": {"ωB97M-V": 5.8, "PBE0-D3(BJ)": 4.3, "r²SCAN-D4": 6.7, "LC-ωPBE-D3(BJ)": 2.4, "CCSD(T)": 4.4, "ωB97M-V in C-PCM": 7.2}, "log10_of_the_dilute_rate_constant_from_the_separate_reactants_by_ωB97M-V_L_per_mol_s": 5.8}, {"celsius": 80, "barrier_by_ωB97M-V_kJ_per_mol": 47.4, "log10_of_the_rate_per_second_with_1_mol_per_L_of_etchant": {"ωB97M-V": 5.9, "PBE0-D3(BJ)": 4.5, "r²SCAN-D4": 6.7, "LC-ωPBE-D3(BJ)": 3.0, "CCSD(T)": 4.7, "ωB97M-V in C-PCM": 7.2}}], "net_reaction": {"about": "That bond's reaction with the neutral reagent, between separate molecules in the continuum with no explicit water, each at 1 mol/L but for water, which is pure. Against eight measured equilibria, ωB97M-V's net reactions are 28 kJ/mol (109%) too favourable for the four in which HF replaces a borate's OH, and 6 (47%) off on average for the rest. Against the NBS tables (Wagman et al., J. Phys. Chem. Ref. Data 11, Suppl. 2, 1982), ωB97M-V in SMD hydrates a lone HF 14 kJ/mol (43%) too weakly, and a water 4 kJ/mol (16%) too strongly, which by itself makes the side with HF too high.", "smiles": "F + [GeH3][SiH2][GeH3] >> F[SiH2][GeH3] + [GeH4]", "free_energy_at_25_C_kJ_per_mol": {"ωB97M-V": -91.7, "PBE0-D3(BJ)": -72.5, "r²SCAN-D4": -87.4, "LC-ωPBE-D3(BJ)": -81.4, "CCSD(T)": -86.2, "ωB97M-V in C-PCM": -91.9}, "energy_without_thermal_terms_by_ωB97M-V_kJ_per_mol": -83.6}, "starts_in_the_search": 11529, "series": ["Si–GeH₃, with H or GeH₃ on the centre, in which what changes is the number of GeH₃ groups on the centre", "Si(GeH₃)–GeH₃, with H or OH on the centre, in which what changes is the number of OH groups on the centre", "Si(GeH₃)–GeH₃, with H or F on the centre, in which what changes is the number of F groups on the centre", "MH₂ with two M′H₃ groups, one of which leaves, in which what changes is the elements M and M′", "SiH₂(GeH₃)–GeH₃ with each etchant"], "structures_ang": {"the separate cluster": ["Ge -1.961 -0.333 0.190", "Si 0.163 0.576 0.803", "Ge 1.845 -0.081 -0.761", "H -2.370 0.162 -1.212", "H -1.897 -1.874 0.157", "H -3.062 0.081 1.189", "H 0.534 0.108 2.167", "H 0.075 2.062 0.844", "H 1.973 -1.617 -0.805", "H 3.225 0.506 -0.394", "H 1.476 0.410 -2.177"], "the reactants' complex": ["Ge -0.111 -1.326 -1.450", "Si -0.129 -1.041 0.923", "Ge 1.762 0.242 1.617", "F -3.132 1.222 -1.166", "O -1.045 2.414 -0.498", "H 1.056 -2.252 -1.855", "H 0.087 0.025 -2.168", "H -1.423 -1.958 -1.961", "H -1.386 -0.375 1.356", "H -0.077 -2.379 1.574", "H 1.729 0.527 3.134", "H 1.813 1.592 0.875", "H 3.065 -0.524 1.304", "H -1.892 1.909 -0.781", "H -0.316 1.925 -0.905"], "saddle 1": ["Ge -1.169 2.439 0.588", "Si -0.626 0.075 0.658", "Ge 0.046 -0.397 -1.578", "F -0.090 -2.262 0.726", "O 2.432 -2.537 0.771", "H 0.032 3.326 0.158", "H -1.651 3.039 1.940", "H -2.296 2.775 -0.428", "H -1.913 -0.517 1.092", "H 0.441 0.044 1.685", "H 1.511 -0.885 -1.643", "H -0.840 -1.485 -2.223", "H -0.045 0.851 -2.495", "H 2.741 -2.040 -0.001", "H 1.426 -2.426 0.750"], "intermediate 1": ["Ge -1.277 -0.137 2.320", "Si -0.778 -0.593 -0.149", "Ge 1.470 0.183 0.140", "F -0.505 -0.951 -1.917", "O 0.641 0.839 -3.578", "H -2.753 -0.460 2.756", "H -0.461 -0.938 3.398", "H -1.121 1.334 2.853", "H -1.853 0.368 -0.523", "H -1.112 -2.028 0.069", "H 2.393 0.099 -1.105", "H 1.477 1.666 0.589", "H 2.182 -0.602 1.270", "H 1.483 1.036 -3.141", "H 0.214 0.184 -2.981"], "held point 1": ["Ge 1.212 -0.738 -1.437", "Si -1.140 -1.073 -1.164", "Ge 0.296 0.300 2.199", "F -1.680 -1.882 -2.495", "O -0.685 2.776 0.004", "H 1.557 0.759 -1.513", "H 1.657 -1.404 -2.760", "H 2.007 -1.383 -0.287", "H -1.495 -1.940 -0.018", "H -1.924 0.183 -1.133", "H -0.121 0.772 3.672", "H 0.268 -1.261 2.544", "H 1.870 0.458 2.439", "H -1.357 2.446 -0.611", "H -0.463 1.987 0.560"], "intermediate 2": ["Ge 0.516 -0.256 -1.713", "Si -0.720 -1.906 -0.507", "Ge -0.054 0.679 2.194", "F -1.034 -3.095 -1.634", "O 0.695 3.339 0.153", "H 1.866 0.031 -1.028", "H -0.277 1.065 -1.784", "H 0.797 -0.721 -3.161", "H -2.082 -1.516 -0.084", "H 0.031 -2.646 0.529", "H -1.359 0.207 2.997", "H 0.915 -0.367 2.927", "H -0.347 -0.333 0.958", "H 0.496 2.654 0.838", "H 0.557 2.866 -0.683"], "held point 2": ["Ge -0.507 -0.436 -1.755", "Si -0.133 1.812 -1.033", "Ge -0.335 -1.104 2.243", "F -1.276 2.741 -1.769", "O 2.348 0.214 0.591", "H -0.907 -0.403 -3.247", "H -1.649 -1.092 -0.959", "H 0.766 -1.287 -1.613", "H -0.316 2.040 0.416", "H 1.168 2.357 -1.489", "H -0.504 -1.393 3.813", "H -0.883 -2.544 1.799", "H -1.760 -0.385 2.100", "H 1.589 -0.174 1.104", "H 2.398 -0.346 -0.200"], "intermediate 3": ["Ge -0.493 -0.390 -1.833", "Si 0.191 1.772 -1.083", "Ge -0.333 -1.259 2.420", "F -0.768 2.765 -2.042", "O 1.628 0.537 0.389", "H -1.241 -0.289 -3.183", "H -1.445 -1.055 -0.818", "H 0.715 -1.329 -2.031", "H -0.254 2.204 0.256", "H 1.533 2.234 -1.493", "H -0.233 -1.658 3.969", "H -0.784 -2.718 1.940", "H -1.829 -0.697 2.529", "H 1.103 -0.020 1.041", "H 2.209 -0.097 -0.061"], "saddle 2": ["Ge -0.190 -0.039 -1.925", "Si 1.072 1.472 -0.551", "Ge -1.204 -1.192 1.947", "F 0.826 2.820 -1.643", "O 1.374 0.066 0.761", "H -1.645 -0.194 -1.412", "H 0.402 -1.471 -1.931", "H -0.303 0.400 -3.408", "H 0.389 2.181 0.559", "H 2.547 1.540 -0.710", "H -1.783 -2.474 1.235", "H -1.227 -1.685 3.445", "H -2.492 -0.283 1.945", "H 0.341 -0.454 1.257", "H 1.892 -0.687 0.431"], "the products' complex": ["Ge 2.086 -0.242 -0.049", "Si 0.014 -1.105 -1.379", "Ge -1.796 1.075 1.655", "F -1.336 -1.742 -2.259", "O -0.467 0.456 -1.819", "H 1.973 0.754 1.167", "H 3.307 0.399 -0.817", "H 2.808 -1.458 0.649", "H 0.980 -1.874 -2.216", "H -0.459 -1.727 -0.111", "H -0.835 0.048 2.275", "H -2.656 1.707 2.766", "H -0.988 2.176 0.949", "H -2.714 0.374 0.640", "H 0.084 1.160 -1.451"]}, "run_times": ["search by a learned potential (OrbMol-v2) plus a model of solvation, 2 runs (11 to 15 atoms): 15 to 920 s each on 16 vCPUs (Intel Xeon).", "convergence of saddles, with the descents to their ends, by B3LYP-D4 in C-PCM water, in PySCF, 5 runs (15 atoms): 125 to 775 s each on 4 vCPUs (AMD EPYC, Intel Xeon).", "relaxation of the lowest candidates by B3LYP-D4 in C-PCM water, in PySCF, 10 runs (2 to 15 atoms): 12 to 276 s each on 4 vCPUs (AMD EPYC, Intel Xeon).", "vibrations by B3LYP-D4 in C-PCM water, in PySCF, 9 runs (15 atoms): 141 to 255 s each on 16 vCPUs (AMD EPYC, Intel Xeon).", "vibrations by B3LYP-D4 in C-PCM water, in PySCF, 5 runs (2 to 11 atoms): 7 to 201 s each on 4 vCPUs (AMD EPYC).", "search by a learned potential (OrbMol-v2) plus a model of solvation, 4 runs (2 to 8 atoms): 11 to 27 s each on 4 vCPUs (AMD EPYC).", "def2-TZVPD single points in PySCF, in four functionals in SMD water, and in ωB97M-V also in C-PCM and a vacuum, 14 runs (2 to 15 atoms): 11 to 247 s each on 4 vCPUs (AMD EPYC, Intel Xeon)."]}